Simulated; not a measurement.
{"formula": "Sc6WO12", "space_group": "R-3", "property": "point defect", "of": {"defect": "F on O's site", "site": ["O", "18f", 0.0242, 0.2169, 0.3945]}, "method": {"name": "r²SCAN supercell at one k-point, searched from several starting structures in PBEsol, corrected for its size, and set against HSE06's band edges", "program": "VASP 6.6.1, with our DFT code for the band edges and the permittivity, and pydefect 0.10.1 for the correction", "known_error": "Twenty donors' levels were 0.15 eV from measured ones on average, but the seven deeper than 0.1 eV were 0.4 off and the worst 1.4; formation energies were 0.5 eV off for Schottky and Frenkel pairs, nearly all in halides, and a like calculation of neutral oxygen vacancies was 0.8 eV off."}, "notes": ["Charges from +1 to −1 were calculated, in a supercell of 114 atoms whose images lie 11.1 Å apart. There, at one mean-value k-point, away from Γ, VASP relaxed nine defect structures with PBEsol, and then, with r²SCAN, the best at each charge that the defect held. A relaxation stops, often at its first step in the second functional, once it is predicted to gain under 4 meV more in the first or 8 meV in the second, and that gain is counted. One that runs out of steps may have up to 50 meV left. The size correction (after Kumagai and Oba) uses a static permittivity of 23 to 34 by axis. Of two sites it is on the one that is lowest at a charge of +1, by 0.09 eV in PBEsol. Its other charges were started only there, and on another site its levels may differ.", "Only the nearest neighbours are listed, so longer bonds may be left out. In such a compound of W, HSE06's gap may be too wide as well as too narrow, and the levels' depths err with it. The edges' error also passes into the formation energies of charged states, and of those with a shallow or localised carrier.", "The remaining notes are on the crystal's structure and ground state.", "In a wide-gap oxide of Ti, V, Nb, Ta, Mo or W, the gap in r²SCAN is typically 0 to 15% below the measured edge of absorption, by our tests."], "caution": "Some of these results are doubtful; see the notes after them.", "values": {"host_band_gap_eV": 4.66, "stable_charges": [1], "further_charges_may_be_stable": true, "transition_levels": [], "formation_energy_with_fermi_level_at_valence_band_top_eV": {"+1": -3.09}, "formation_energy_with_fermi_level_in_mid_gap_eV": -0.76, "growth_for_these_energies": {"favours_the_defect": "most", "chemical_potentials_from_elements_at_0_K_eV": {"F": -4.12, "O": -3.16}, "in_equilibrium_with": ["elemental W", "solid ScOF from the Materials Project"]}}, "structure": {"cell": {"a": 9.242, "c": 8.728}, "sites": [["Sc", "18f", 0.0331, 0.2498, 0.639], ["W", "3a", 0, 0, 0], ["O", "18f", 0.0243, 0.1848, 0.8796], ["O", "18f", 0.0242, 0.2169, 0.3945]], "relaxed_in": "r²SCAN", "starting_structure": "a calculated one from the Materials Cloud three-dimensional crystals database, as copied in the data set Massive Atomic Diversity"}, "ground_state": {"method": "r²SCAN", "program": "our DFT code", "energy_above_hull_meV_per_atom": 0, "magnetic_order": "none"}, "notes_on_the_results": {"notes": ["Aligned by the mean electrostatic potential, HSE06's valence-band top lies 0.67 eV below r²SCAN's, and its conduction-band bottom 0.47 eV above r²SCAN's, whose gap is 3.52 eV with the supercell's settings. These values leave out spin–orbit coupling, which narrows the ground state's gap by 0.07 eV. Unless it is said below, a deep level stays put while those edges move, so its depth changes by that edge's shift.", "It isn't known whether the defect can turn negative.", "At a charge of +1, it has 4 Sc at 2.10 to 2.40 Å, where O had 4 Sc at 2.04 to 2.15 Å. At a charge of 0 the defect has the localised electron. 71% of its orbital is on one W. The W's 6 bonds to O, of 1.92 Å, lengthen by 0.05 Å.", "The following capture's numbers are only for information, and aren't settled, since the energy of one of its two charges isn't. At a charge of 0 the defect can capture a hole from the valence-band top, which frees 3.72 eV. The atoms then move, by 1.8 amu^½ Å in mass-weighted distance, and give 0.88 eV to phonons, so the emission peaks at 2.84 eV. Of that relaxation, 0.29 eV is the correction for the cell's size, mostly for the ions' polarisation beyond it. The motion and its forces are only those within the cell. By the forces that set off that motion, the phonons' mean energy is 79 meV, and so the Huang–Rhys factor is 11. That makes the band 0.62 eV wide at half its height in the cold, and 0.65 eV at 300 K. The two states' parabolas cross 2.3 eV up, which is the classical barrier to capture without light. Any error in HSE06's gap passes into these energies.", "At a charge of −1 the extra electrons spread widely from each of the search's usual starting structures that settled in PBEsol, whose conduction band lies too low. So four distorted starting structures were relaxed again at a k-point where that band lies 0.07 eV higher. None gave a settled structure with those electrons localised in the gap. A DX centre isn't ruled out.", "An electron traps itself beside it by 0.94 eV, and in the perfect crystal by 0.81 eV, so the defect hardly binds it, and the energy and levels at a charge of 0 aren't counted.", "These numbers aren't settled, and are only for information. With the Fermi level at the valence-band top, the formation energy came out at 0.63 eV at a charge of 0. A localised carrier's energy is from an orbital of the distorted cell without it, and moves with its band edge from r²SCAN to HSE06. Counted from the valence-band top, the runs put the level (+1/0) at 3.72 eV.", "F₂ and O₂ are taken as no richer than at 1000 K and 1 bar, and all else is at 0 K. With the Fermi level less than 3.09 eV above the valence-band top its energy is below zero, so it would form until it had pushed the Fermi level back."]}, "run_times": {"this_property": ["Our DFT code, HSE06 single point with band energies (19 atoms, 3×3×3 k-mesh, bands at 6 k-points): 71 s on 16 vCPUs (AMD EPYC).", "Our DFT code, r²SCAN single point with band energies (19 atoms, 100 k-points, bands at 4 k-points): 12 s on 4 vCPUs (AMD EPYC).", "Our DFT code, r²SCAN DFPT Γ-point phonons, permittivity and Born charges with their ground state (19 atoms, 54 k-points, further k-points of its own for the field's response): 31 s on 16 vCPUs (AMD EPYC).", "pydefect, finite-size charge corrections, 13 runs: 2 to 5 s each on 4 vCPUs, summing to 47 s.", "Its runs, timed or not, include those on the perfect crystal, and any on an element, but not those behind its hull of competing phases."]}}